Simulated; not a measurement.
{"formula": "Na2PdSe2", "space_group": "Immm", "property": "effective masses", "method": {"name": "r²SCAN without spin–orbit coupling or phonons, as the bare bands' conductivity masses, averaged over each edge's carriers at 300 K", "program": "The DFT code and BoltzTraP2 26.3.1"}, "notes": ["A carrier's mass is the harmonic mean over directions.", "The distance to the next band is the least at one k-point, among the states within 0.1 eV of the edge.", "Coordinates of k are in the reciprocal axes of the conventional cell."], "caution": "Some of these results are doubtful; see the notes after them.", "structure": {"cell": {"a": 3.669, "b": 7.009, "c": 8.663}, "sites": [["Na", "4i", 0, 0, 0.2962], ["Pd", "2b", 0, 0.5, 0.5], ["Se", "4g", 0, 0.2386, 0]], "relaxed_in": "r²SCAN", "starting_structure": "a calculated one from the Alexandria database"}, "values": {"electron_mass_mₑ": 0.37, "electron_masses_by_direction_mₑ": {"along b": 0.24, "along a": 0.25, "along c": 30}, "electron_density_of_states_mass_mₑ": 2.1, "effective_density_of_conduction_states_at_300_K_per_cm3": 7.7e+19, "conduction_bottom_at": "near k = (0.26, 0.49, 0)", "distance_to_the_next_conduction_band_eV": 3.49, "hole_mass_mₑ": 1.1, "hole_masses_by_direction_mₑ": {"along c": 0.97, "along b": 0.98, "along a": 1.5}, "hole_density_of_states_mass_mₑ": 1.1, "effective_density_of_valence_states_at_300_K_per_cm3": 2.8e+19, "valence_top_at": "zone-boundary point k = (0, 0, 1)", "distance_to_the_next_valence_band_eV": 0.15}, "ground_state": {"method": "r²SCAN", "program": "dft", "energy_above_hull_meV_per_atom": 14, "magnetic_order": "none"}, "notes_on_the_results": {"notes": ["The gap of these bands, 0.46 eV, is well under HSE06's with spin–orbit coupling, 1.06, so a light band's mass is probably too light.", "The remaining notes are on the crystal's structure and ground state.", "The crystal lies 14 meV per atom above another structure of this formula, one from the Materials Project in space group Cmc2_1.", "In r²SCAN, a gap as narrow as this crystal's is often half the real one, or less."], "on_the_method": {"known_error": "These bands' gap is far from HSE06's, which our tests don't cover, and a light band's mass can then be off by a factor of two or more."}}, "run_times": {"this_property": ["r²SCAN single point with band energies, 6 runs (5 atoms, 288 k-points): from 11 s (bands at 1 k-point) to 35 s (bands at 320 k-points) on 4 vCPUs (Intel Xeon), summing to 2.0 min.", "BoltzTraP2, band interpolation and Boltzmann transport (5 atoms, 3 bands, 603 irreducible k-points): 8 s on 4 vCPUs (Intel Xeon).", "Together these used 8.7 vCPU-minutes."]}}